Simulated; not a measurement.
{"formula": "Sn5Te6", "space_group": "C2/m", "property": "Mössbauer parameters", "of": {"nucleus": "119Sn"}, "method": {"name": "r²SCAN+rVV10", "program": "dft", "known_error": "In our tests its isomer shifts missed 27 measured ones by 0.12 mm/s on average, and its splittings were typically a quarter off, and too large for tin(II)."}, "notes": ["The parameters are for atoms at rest. Velocities are for the γ ray of 23.87 keV. The splitting has the sign of eQVzz, for the excited level's tabulated quadrupole moment Q of −132 mb (Stone, IAEA, INDC(NDS)-0833, 2021). A site's number counts its element's sites in the structure's order.", "The isomer shift is against CaSnO₃ or SnO₂, from the density at the nucleus by a straight line that is fitted to the measured shifts of 27 sites. How well it ranks similar crystals hasn't been tested.", "Spin–orbit coupling is left out, which can move the gradients at and beside Sn and Te. In our tests it moved some heavy elements' by next to nothing, and Bi's in Bi₂Se₃ by over half."], "values": {"sites": {"Sn1": {"isomer_shift_mm_per_s": 3.06, "quadrupole_splitting_mm_per_s": -0.16, "Vzz_1e21_V_per_m2": 1.74, "asymmetry": 0.76, "Vzz_axis": "at 44° to its shortest bond (to Te)"}, "Sn2": {"isomer_shift_mm_per_s": 3.09, "quadrupole_splitting_mm_per_s": -0.08, "Vzz_1e21_V_per_m2": 0.92, "asymmetry": 0.18, "Vzz_axis": "at 78° to its shortest bond (to Te)"}, "Sn3": {"isomer_shift_mm_per_s": 3.11, "quadrupole_splitting_mm_per_s": -0.1, "Vzz_1e21_V_per_m2": 1.13, "asymmetry": 0.61, "Vzz_axis": "at 70° to its shortest bond (to Te)"}}, "mean_isomer_shift_mm_per_s": 3.09}, "structure": {"cell": {"a": 7.529, "b": 13.087, "c": 7.614, "beta": 109.47}, "sites": [["Sn", "2a", 0, 0, 0], ["Sn", "4g", 0, 0.3253, 0], ["Sn", "4h", 0, 0.1609, 0.5], ["Te", "4i", 0.2528, 0, 0.7511], ["Te", "8j", 0.2454, 0.3352, 0.7455]], "relaxed_in": "r²SCAN+rVV10", "starting_structure": "a calculated one from the Alexandria database"}, "ground_state": {"method": "r²SCAN+rVV10", "program": "dft", "energy_above_hull_meV_per_atom": 14, "magnetic_order": "none"}, "notes_on_the_results": {"notes": ["At Sn1, a coarser mesh of k-points changes the quadrupole splitting by 0.01 mm/s.", "At Sn2, a coarser mesh of k-points changes the quadrupole splitting by 0.01 mm/s.", "At Sn3, a coarser mesh of k-points changes the quadrupole splitting by 0.01 mm/s.", "By Löwdin's projections, Sn1's valence shell holds 1.77 s and 2.07 p electrons, of which the p orbital along the axis of Vzz holds 0.68 electrons, and the two across it 0.69 each on average; Sn2's valence shell holds 1.77 s and 2.07 p electrons, of which the p orbital along the axis of Vzz holds 0.68 electrons, and the two across it 0.69 each on average; Sn3's valence shell holds 1.77 s and 2.07 p electrons, of which the p orbital along the axis of Vzz holds 0.69 electrons, and the two across it 0.69 each on average. These counts move charge from anions to cations, so they compare only between sites with like neighbours, and to about 0.03 electron. In our tests an imbalance of under 0.2 electron followed the gradient poorly. In a few test crystals an s electron was worth about +3.6 mm/s of shift, and a p electron −0.4."]}, "run_times": {"this_property": ["r²SCAN+rVV10 single point with electric field gradients, 2 runs (11 atoms): 17 s (294 k-points) and 34 s (576 k-points) on 16 vCPUs (AMD EPYC).", "r²SCAN+rVV10 single point (11 atoms, 294 k-points): 29 s on 16 vCPUs (AMD EPYC).", "Together these used 21 vCPU-minutes."]}}